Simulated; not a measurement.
{"formula": "Sr2MoO5", "space_group": "P1", "property": "dielectric response", "method": {"name": "r²SCAN perturbation theory, at 0 K", "program": "dft", "known_error": "In our tests against measurements, in r²SCAN, electronic permittivities under 5, in transition metals' compounds, were typically 10% off (4 crystals), and static ones under 20 were 4% off (85, mostly measured at room temperature)."}, "notes": ["The indices and the reflectance, at normal incidence, hold well below the gap and above the vibrations, and the polarisability is by Clausius and Mossotti's relation. A single permittivity is a mean over directions, and the single index and the reflectance follow from the mean electronic permittivity. The principal indices are listed lowest first, and the birefringence is their spread.", "Tensors have x along a and y in the plane of a and b, and a Born tensor is that of the atom at its site's listed position, with a row for each direction of the field. An element's sites are numbered in the structure's order.", "The listed frequencies are harmonic, at Γ and transverse, with each degenerate set given once. Stability away from Γ wasn't calculated.", "The static permittivity is for a cell that keeps its shape, so it leaves out any part from a piezoelectric strain.", "The remaining notes are on the crystal's structure and ground state.", "The gap in r²SCAN is typically 20 to 30% too narrow, by our tests."], "structure": {"cell": {"a": 4.094, "b": 11.025, "c": 11.653, "alpha": 90.01, "beta": 90.03, "gamma": 90.13}, "sites": [["Sr", "1a", 0, 0, 0], ["Sr", "1a", 0.0018, 0.4998, 0.9296], ["Sr", "1a", 0.0087, 0.0083, 0.6485], ["Sr", "1a", 0.4815, 0.2941, 0.5], ["Sr", "1a", 0.4857, 0.2852, 0.1486], ["Sr", "1a", 0.4863, 0.7937, 0.43], ["Sr", "1a", 0.4991, 0.7855, 0.7813], ["Sr", "1a", 0.9906, 0.5084, 0.2809], ["Mo", "1a", 0.4266, 0.7272, 0.0953], ["Mo", "1a", 0.5748, 0.2271, 0.8344], ["Mo", "1a", 0.9138, 0.0664, 0.3347], ["Mo", "1a", 0.9155, 0.5668, 0.5953], ["O", "1a", 0.001, 0.8996, 0.8266], ["O", "1a", 0.0043, 0.2211, 0.8363], ["O", "1a", 0.4843, 0.0722, 0.3364], ["O", "1a", 0.486, 0.5731, 0.5936], ["O", "1a", 0.4944, 0.3943, 0.3265], ["O", "1a", 0.4941, 0.1672, 0.6947], ["O", "1a", 0.4956, 0.1366, 0.9606], ["O", "1a", 0.5008, 0.8846, 0.0755], ["O", "1a", 0.5019, 0.3845, 0.8539], ["O", "1a", 0.5049, 0.6365, 0.9692], ["O", "1a", 0.5056, 0.6674, 0.235], ["O", "1a", 0.507, 0.8942, 0.6032], ["O", "1a", 0.9861, 0.4092, 0.5759], ["O", "1a", 0.9912, 0.3993, 0.1029], ["O", "1a", 0.9888, 0.9092, 0.3545], ["O", "1a", 0.9917, 0.1572, 0.4608], ["O", "1a", 0.9939, 0.6569, 0.4688], ["O", "1a", 0.9969, 0.7211, 0.0933], ["O", "1a", 0.9951, 0.1265, 0.1951], ["O", "1a", 0.9984, 0.6268, 0.7348]], "relaxed_in": "r²SCAN", "starting_structure": "a calculated one from the Alexandria database"}, "values": {"static_permittivity": 9.37, "electronic_permittivity": 3.43, "ionic_permittivity": 5.94, "refractive_index": 1.85, "principal_refractive_indices": [1.815, 1.856, 1.886], "birefringence": 0.07, "reflectance_below_the_gap": 0.089, "electronic_polarisability_Å3_per_formula_unit": 14.1, "static_permittivity_tensor": [[8.99, -0.2, 0.02], [-0.2, 10.0, 0.01], [0.02, 0.01, 9.08]], "electronic_permittivity_tensor": [[3.55, -0.02, 0.01], [-0.02, 3.3, 0], [0.01, 0, 3.45]], "born_charges_e": [{"site": "Sr1", "mean": 2.62, "tensor": [[2.29, -0.15, 0.06], [0, 2.72, -0.1], [-0.01, 0.18, 2.84]]}, {"site": "Sr2", "mean": 2.62, "tensor": [[2.29, 0.1, 0.13], [0.02, 2.72, 0.1], [-0.02, -0.18, 2.84]]}, {"site": "Sr3", "mean": 2.37, "tensor": [[2.56, -0.04, -0.08], [0, 2.15, -0.16], [0, 0.04, 2.39]]}, {"site": "Sr4", "mean": 2.62, "tensor": [[2.3, 0, -0.11], [0.02, 2.72, 0.1], [-0.01, -0.18, 2.84]]}, {"site": "Sr5", "mean": 2.36, "tensor": [[2.56, -0.03, 0.09], [-0.01, 2.15, 0.16], [0.01, -0.04, 2.39]]}, {"site": "Sr6", "mean": 2.62, "tensor": [[2.29, 0.06, 0.14], [0.02, 2.72, -0.1], [0, 0.18, 2.83]]}, {"site": "Sr7", "mean": 2.36, "tensor": [[2.55, -0.01, -0.1], [-0.02, 2.15, -0.16], [-0.01, 0.04, 2.39]]}, {"site": "Sr8", "mean": 2.36, "tensor": [[2.55, -0.01, -0.1], [0.01, 2.15, 0.16], [0, -0.04, 2.39]]}, {"site": "Mo1", "mean": 4.62, "tensor": [[5.79, 0.13, 0.03], [0.09, 3.93, 0.08], [0.05, -0.35, 4.12]]}, {"site": "Mo2", "mean": 4.62, "tensor": [[5.78, -0.07, 0.04], [-0.09, 3.94, -0.09], [0.05, 0.35, 4.13]]}, {"site": "Mo3", "mean": 4.61, "tensor": [[5.78, -0.11, -0.03], [-0.09, 3.94, 0.08], [-0.06, -0.35, 4.13]]}, {"site": "Mo4", "mean": 4.61, "tensor": [[5.76, -0.11, 0.06], [-0.09, 3.94, -0.09], [0.06, 0.35, 4.13]]}, {"site": "O1", "mean": -2.22, "tensor": [[-2.21, 0.09, -0.01], [0.04, -1.94, 0], [0, -0.32, -2.5]]}, {"site": "O2", "mean": -1.88, "tensor": [[-4.11, 0.14, -0.08], [0.09, -0.84, 0], [-0.05, -0.06, -0.69]]}, {"site": "O3", "mean": -1.88, "tensor": [[-4.11, 0.13, 0.07], [0.09, -0.84, 0], [0.05, 0.06, -0.69]]}, {"site": "O4", "mean": -1.88, "tensor": [[-4.1, 0.14, -0.08], [0.09, -0.84, 0], [-0.05, -0.06, -0.69]]}, {"site": "O5", "mean": -2.21, "tensor": [[-2.21, 0.03, -0.01], [-0.02, -1.94, 0], [0, 0.32, -2.49]]}, {"site": "O6", "mean": -1.84, "tensor": [[-1.35, -0.18, -0.42], [-0.13, -1.25, -0.56], [-0.32, -0.68, -2.91]]}, {"site": "O7", "mean": -1.9, "tensor": [[-1.54, -0.28, 0.38], [-0.19, -1.83, 0.96], [0.24, 0.84, -2.34]]}, {"site": "O8", "mean": -1.76, "tensor": [[-1.42, -0.48, 0.06], [-0.31, -2.95, 0.47], [0.07, 0.59, -0.91]]}, {"site": "O9", "mean": -1.76, "tensor": [[-1.42, 0.42, 0.09], [0.28, -2.95, -0.47], [0.09, -0.59, -0.91]]}, {"site": "O10", "mean": -1.9, "tensor": [[-1.53, 0.26, 0.34], [0.19, -1.83, -0.96], [0.24, -0.84, -2.34]]}, {"site": "O11", "mean": -1.83, "tensor": [[-1.34, 0.2, -0.4], [0.13, -1.24, 0.56], [-0.3, 0.68, -2.91]]}, {"site": "O12", "mean": -2.22, "tensor": [[-2.21, -0.01, 0.01], [0.01, -1.95, 0], [0, -0.32, -2.5]]}, {"site": "O13", "mean": -1.76, "tensor": [[-1.42, 0.43, 0.11], [0.29, -2.96, -0.47], [0.1, -0.59, -0.91]]}, {"site": "O14", "mean": -2.22, "tensor": [[-2.21, -0.08, -0.04], [-0.02, -1.94, 0], [-0.01, 0.32, -2.5]]}, {"site": "O15", "mean": -1.76, "tensor": [[-1.43, 0.45, -0.06], [0.33, -2.95, 0.48], [-0.08, 0.59, -0.91]]}, {"site": "O16", "mean": -1.9, "tensor": [[-1.53, -0.24, -0.35], [-0.2, -1.83, -0.96], [-0.25, -0.84, -2.34]]}, {"site": "O17", "mean": -1.9, "tensor": [[-1.53, -0.23, 0.34], [-0.2, -1.82, 0.95], [0.25, 0.84, -2.35]]}, {"site": "O18", "mean": -1.88, "tensor": [[-4.12, -0.14, -0.07], [-0.1, -0.84, 0], [-0.05, 0.06, -0.69]]}, {"site": "O19", "mean": -1.84, "tensor": [[-1.35, -0.2, 0.42], [-0.13, -1.25, 0.56], [0.32, 0.68, -2.91]]}, {"site": "O20", "mean": -1.84, "tensor": [[-1.36, -0.18, -0.42], [-0.12, -1.25, -0.56], [-0.32, -0.68, -2.91]]}], "infrared_active_frequencies_cm-1": [52, 55, 57, 65, 73, 78, 79, 81, 82, 86, 89, 96, 100, 103, 105, 105, 107, 108, 112, 114, 115, 119, 121, 127, 129, 133, 143, 147, 152, 159, 166, 172, 173, 187, 195, 200, 202, 243, 244, 245, 246, 257, 258, 265, 265, 270, 272, 282, 285, 287, 290, 313, 315, 320, 321, 323, 342, 343, 344, 346, 354, 362, 364, 365, 368, 372, 373, 375, 381, 389, 389, 391, 408, 419, 440, 463, 464, 761, 762, 765, 781, 785, 785, 791, 810, 821, 848, 854, 863, 874, 878, 880, 883], "permittivity_that_each_adds": [0.0, 0.0, 0.0, 0.0, 0.01, 0.18, 0.05, 0.03, 0.03, 0.05, 0.18, 0.0, 0.0, 0.02, 0.04, 0.11, 0.1, 1.11, 0.05, 0.08, 0.05, 0.02, 0.0, 0.25, 0.34, 0.0, 0.21, 0.0, 0.0, 0.01, 0.01, 0.0, 0.0, 0.0, 0.0, 0.0, 0.03, 0.0, 0.0, 0.01, 0.14, 0.01, 0.04, 0.05, 0.13, 0.65, 0.03, 0.01, 0.01, 0.02, 0.01, 0.02, 0.12, 0.14, 0.0, 0.02, 0.01, 0.0, 0.03, 0.02, 0.14, 0.25, 0.01, 0.01, 0.03, 0.05, 0.01, 0.02, 0.0, 0.01, 0.01, 0.01, 0.0, 0.26, 0.02, 0.0, 0.0, 0.03, 0.12, 0.2, 0.06, 0.11, 0.04, 0.09, 0.0, 0.0, 0.0, 0.01, 0.01, 0.0, 0.02, 0.0, 0.0], "other_optical_frequencies_cm-1": [], "highest_polar_longitudinal_frequency_cm-1": 899}, "ground_state": {"method": "r²SCAN", "program": "dft", "energy_above_hull_meV_per_atom": 69, "magnetic_order": "none"}, "notes_on_the_results": {"notes": ["Of the 5.94 that the ions add to the mean permittivity, 1.11 comes from the vibration at 108 cm⁻¹ (kinetic energy 70% Sr and 21% O) and 0.65 from that at 270 cm⁻¹ (89% O and 10% Sr). The lowest vibration that adds 0.1 or more is at 78 cm⁻¹ (65% Sr, 19% Mo and 17% O), and adds 0.18. The polar vibrations' mean frequency, weighted by what each adds and taken over inverse squares, is 145 cm⁻¹.", "The lowest optical vibration's kinetic energy is 45% Mo, 33% Sr and 22% O, and the highest one's 91% O."]}, "run_times": {"this_property": ["r²SCAN DFPT Γ-point phonons, permittivity and Born charges with their ground state (32 atoms, 32 k-points, further k-points of its own for the field's response): 9.4 min on 16 vCPUs (Intel Xeon Platinum 8488C)."]}}